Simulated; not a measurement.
{"formula": "BaTiO3", "space_group": "P4mm", "property": "the elastic constants, and the bulk, shear and Young's moduli", "method": {"name": "small strains, starting from the crystal as relaxed in rVV10", "program": "VASP 6.6.1", "run_in": "rVV10", "as_run": ["VASP strained the relaxed crystal, in rVV10."], "in_general": "The cell is strained slightly along each independent direction, its atoms are relaxed, and the elastic constants are read from the stresses, in the ground state's own method and magnetic order. The moduli are Hill's means for a dense polycrystal at 0 K. They say how a perfect crystal gives at first, and nothing of when it yields or breaks. Our DFT code, VASP or ABINIT gives the forces and stresses, and our own scripts fit the constants to them. Outside our DFT code they also relax the atoms, and they correct VASP's stress for its cutoff."}, "notes": ["VASP strained the relaxed crystal, in rVV10."], "caution": "Some of these results are doubtful; see the notes after them.", "values": {"bulk_modulus_in_GPa": null, "shear_modulus_in_GPa": null, "Young's_modulus_in_GPa": null}, "structure": {"cell": {"a": 4.011, "c": 4.146}, "sites": [["Ba", "1a", 0, 0, 0], ["Ti", "1b", 0.5, 0.5, 0.4831], ["O", "1b", 0.5, 0.5, 0.0377], ["O", "2c", 0.5, 0, 0.5231]], "relaxed_in": "rVV10", "starting_structure": "a measured one from the Crystallography Open Database"}, "notes_on_the_results": {"notes": ["Stiffness: no reliable result. Two cells with opposite strains lie on average 0.52 meV per atom lower than they would if their stress were linear in the strain, so the stresses give no reliable elastic constants. That happens where the atoms are about to shift off their places, and any strain of that kind tips them.", "A linear fit to the stresses all the same gives, in GPa, C₁₁ = 271, C₁₂ = 106, C₁₃ = 86.1, C₃₃ = 114, C₄₄ = 77.5, C₆₆ = 119 (atoms relaxed under strains of about 1%, x along a and y in the plane of a and b). Hill's mean of those gives a bulk modulus of 121 GPa and a shear modulus of 73.3 GPa. These numbers may be far off, and don't count as results."]}, "run_times": {"this_calculation": ["The learned potential PET-OMat, finite-difference Hessian to precondition DFT's relaxation, 5 runs (5 atoms): 8 to 11 s each on 4 vCPUs (AMD EPYC), summing to 46 s.", "VASP, rVV10 relaxation in a fixed cell for the elastic constants, 5 runs (5 atoms, 250 k-points): from 24 s (2 steps) to 4.6 min (10 steps) on 16 vCPUs, summing to 12 min.", "Together these used 3.1 vCPU-hours."]}}